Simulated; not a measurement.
{"formula": "AgCuAs2O6", "space_group": "C2/c", "property": "band gap under pressure", "method": {"name": "r²SCAN, from cells of slightly less and more volume with the shape and atoms relaxed, at 0 K", "program": "dft", "known_error": "In our tests of r²SCAN on nine mostly stiff crystals without moments, the gap's dE/d ln V was on average 1.0 eV from the measured one and its dE/dP 7 meV per GPa, though a soft crystal's error per GPa can be many times that."}, "notes": ["The remaining notes are on the crystal's structure and ground state.", "r²SCAN binds monovalent Cu in oxides too weakly against divalent Cu and the metal, by about 0.1 eV for each Cu atom in our test against measurement. So it makes Cu₂O unstable against CuO and Cu, though the real one is stable.", "r²SCAN puts Cu's and Ag's filled d levels too high, so such a compound's gap is typically 0.8 to 1.5 eV too narrow, and can close."], "caution": "Some of these results are doubtful; see the notes after them.", "structure": {"cell": {"a": 10.716, "b": 10.468, "c": 5.182, "beta": 106.85}, "sites": [["Ag", "4e", 0, 0.0991, 0.25], ["Cu", "4e", 0, 0.7402, 0.25], ["As", "8f", 0.2007, 0.4125, 0.2078], ["O", "8f", 0.1198, 0.2787, 0.0983], ["O", "8f", 0.1382, 0.0901, 0.6966], ["O", "8f", 0.1404, 0.4618, 0.4753]], "relaxed_in": "r²SCAN", "starting_structure": "a calculated one from the Alexandria database"}, "values": {"gap_slope_with_pressure_meV_per_GPa": -47.4, "gap_slope_with_log_volume_eV": 2.16, "least_direct_gap_slope_with_log_volume_eV": null, "hydrostatic_bulk_modulus_GPa": 45.5}, "ground_state": {"method": "r²SCAN", "program": "dft", "energy_above_hull_meV_per_atom": 97, "band_gap_eV": 0.35, "magnetic_order": "none"}, "notes_on_the_results": {"notes": ["With 1% less and more volume (steps of 0.01 in ln V), and the shape and atoms relaxed, the pressure changes by +0.48 and −0.43 GPa, which is a bulk modulus of 45.5 GPa. Each 1% of volume changes a by 0.53%, b by 0.48% and c by 0.18%, and the angles too.", "The r²SCAN gap changes by −20 meV when squeezed and by +23 meV when stretched, so dE/d ln V is 2.16 eV and dE/dP is −47.4 meV per GPa.", "The least direct gap changes by −20 meV when squeezed and by +25 meV when stretched. Those make no single slope. The squeezed side alone gives a dE/d ln V of 1.99 eV and the stretched side 2.49, and neither counts as a result.", "In this method a strain lowers the structure's energy, so it is mechanically unstable, and these results are for it with its symmetry kept."]}, "run_times": {"this_property": ["r²SCAN relaxation in a fixed cell, 9 runs (20 atoms, 144 k-points): from 21 s (1 step) to 2.0 min (8 steps) on 16 vCPUs (Intel Xeon), summing to 7.3 min.", "r²SCAN single point with band energies, 3 runs (20 atoms, bands at 60 k-points): from 19 s (81 k-points) to 20 s (90 k-points) on 16 vCPUs (Intel Xeon), summing to 59 s.", "Together these used 2.2 vCPU-hours."]}}